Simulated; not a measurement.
{"film": "amorphous In–Ga–Zn oxide (In:Ga:Zn = 1:3:6)", "defect": "one added H", "method": "Plane-wave PAW DFT in VASP 6.6.1, with the potentials In_d, Ga_d_GW, Zn, O and H, at 450 eV, in a periodic amorphous cell of about 72 metal atoms, made self-consistent at the one k-point (¼, ¼, ¼). Each run begins with a rough one in PBEsol, which in a charged cell gives a BRMIX warning, as it starts from neutral atoms. Every run is a single point at a structure that r²SCAN relaxed in our DFT code, in a cell that a learned potential had quenched. A defect's structure is a minimum from a search about one site. It needn't be the lowest there, nor its charge the stable one. The cell has one defect for about 100 O, and a uniform background cancels any charge. Its O are matched to the perfect film's by the least movement, which also names any vacant site, and a distance from the defect is from the nearest of that site and its H. The O K edge is the absorption of X-rays by one O's 1s electron, in the dipole approximation, as the mean of three polarisations. The cell is made self-consistent, without spin, with a whole 1s electron or half of one taken from that O and from the cell, in the meta-GGA r²SCAN or LAK. With that density held, the empty levels are found at four special k-points. A line's energy is its level, plus the cost in total energy of the whole hole in the same functional, plus one constant for each method, which puts crystalline ZnO's highest peak at 537.6 eV, the median of seven published spectra, which span 1.1 eV. Lines are Gaussians, 1 eV wide at half height, and there are no vibrations or excitations of a second electron. Everything is for 528 to 548 eV. The edge is where the cross-section first reaches 0.25 Mb, the mean energy is weighted by it, and a peak is a maximum that stands out by 3% of the highest. An initial-state shift is the depth of r²SCAN's 1s level with no hole, less the mean in the perfect cell. For that, the levels of the half of the atoms that lie furthest from the defect are aligned with the perfect cell's. The O is the hydroxyl's, or at a vacancy the one within 4 Å whose level the vacancy changes most, up or down. It's compared with the O at the same site of the perfect film. A film's spectrum would be the mean over all its O. The initial-state shifts aren't corrected for the charged defect's periodic images or background. In, Ga and Zn count as bonded to O within 2.65, 2.35 and 2.5 Å, and to H within 2.45, 2.2 and 2.25, and H to O within 1.3.", "film's_making": "The film is modelled by 8 cubic, periodic and stoichiometric cells of 154 atoms, with no surface and no hydrogen of their own. A learned potential cooled each from a melt, at 10 K/ps from 1,900 to 700 K, at no pressure. r²SCAN relaxed the cells to zero pressure, though a cube keeps a shear stress of about 1 GPa, and aged them: it put a vacancy (neutral, and +2) or a proton at each O, or a hydride beside each metal atom, relaxed, undid that and relaxed again, and kept any form that was over 0.04 eV lower with no O–O or metal–metal bond. A wider search can still find lower ones. A sputtered or ALD film isn't made so, and its structure may differ.", "known_errors": "At three sites in r²SCAN with a whole hole, a 3×3×3 mesh in place of the four k-points changed the cross-section by 1% on average, and moved the edge and peaks by at most 0.1 eV, though a faint peak can come or go. No larger cell was tried, and no second code has repeated a spectrum.", "lab_check": "Six measured peaks of crystalline β-Ga₂O₃, In₂O₃ and Mg(OH)₂ were compared with our nearest ones. On the scale that we had fixed beforehand, from the highest peaks of ZnO and MgO, r²SCAN's with a whole hole were 1.0 eV off on average, or 30% of the peaks' spacing, which misses our bar of 15%. That matched different peaks of MgO, so after seeing the spectra we set the scale here on ZnO alone. On it the miss is 0.5 eV (15%) with a whole hole in either functional, which is no fresh test. Half a hole does as well on the oxides, but gives no separate first peak in the hydroxide. The heights weren't checked, and we found no measured spectrum of a film like these or of a defect.", "series": "O K edges: added H atoms in amorphous In–Ga–Zn oxide (In:Ga:Zn = 1:3:6)", "cell": {"name": "cell 4, site 107", "atoms_with_no_defect": "In7 Ga21 Zn42 O84", "side_Å": 12.47, "film's_density_g/cm³": 5.44}, "charge": "+1", "hydrogen_is": "a hydroxyl", "atoms_within_4_Å_of_the_defect_or_described_below,_by_their_numbers_in_this_cell,_xyz_in_Å": "H 154: 0.00 0.00 0.00; O 71: -0.74 0.36 0.51; O 78: 1.55 -0.07 -1.58; Zn 63: -0.19 1.70 1.85; In 5: -2.42 -0.71 -0.29; O 100: -1.15 -2.43 -0.37; O 87: 1.82 1.74 1.16; Zn 38: 1.97 -0.16 1.96; Zn 56: 0.05 0.29 -2.77; In 6: 1.80 1.89 -0.97; O 134: -1.56 -0.67 -2.33; O 118: 0.96 -1.85 2.21; O 102: -0.09 2.93 -0.94; Zn 36: 0.04 -3.04 0.97; O 152: 0.56 0.67 3.27; Zn 57: -2.19 2.68 -0.06; Ga 23: -1.04 -2.58 -2.21; O 103: -3.37 1.22 -0.56; O 131: -3.24 -1.24 1.55; O 104: -1.24 3.25 1.57; Zn 48: -0.19 -1.03 3.76; Zn 45: 2.98 -1.18 -2.33", "about_this_form": ["The perfect film here is a lower form of the cell, to which the search for this defect led."], "O": "atom 71", "is": "a hydroxyl's O", "neighbours_(and_how_many_O_each_metal_has)": "Zn at 1.97 Å (4 O), In at 2.15 Å (5 O); H at 0.970 Å", "from_the_defect_Å": 0.97, "in_the_perfect_film": "Zn at 1.92 Å (4 O), Zn at 1.98 Å (4 O), In at 2.03 Å (5 O)", "moved_from_there_Å": 1.03, "initial-state_shift_in_r²SCAN_eV": 0.14, "of_which_the_change_from_the_perfect_film_eV": 0.83, "absorption_in_the_perfect_film": {"cross-section_in_Mb_at_every_0.5_eV_from_528_eV": {"r²SCAN, whole hole": "0.00 0.00 0.00 0.00 0.01 0.06 0.16 0.29 0.40 0.60 0.78 0.74 0.70 0.70 0.70 0.71 0.77 0.87 0.86 0.76 0.75 0.75 0.65 0.57 0.51 0.44 0.40 0.38 0.40 0.43 0.41 0.36 0.35 0.35 0.35 0.37 0.39 0.40 0.39 0.34 0.31", "r²SCAN, half a hole": "0.00 0.00 0.00 0.01 0.05 0.12 0.21 0.29 0.42 0.62 0.70 0.74 0.75 0.73 0.69 0.73 0.88 0.98 0.92 0.92 0.98 0.92 0.83 0.77 0.68 0.59 0.52 0.50 0.53 0.53 0.47 0.44 0.44 0.42 0.43 0.45 0.44 0.43 0.39 0.35 0.37", "LAK, whole hole": "0.00 0.00 0.00 0.00 0.02 0.08 0.19 0.32 0.48 0.70 0.76 0.67 0.64 0.65 0.67 0.70 0.77 0.86 0.83 0.72 0.70 0.68 0.60 0.54 0.48 0.43 0.39 0.37 0.39 0.42 0.39 0.34 0.34 0.35 0.36 0.39 0.41 0.40 0.38 0.33 0.31"}, "peaks_in_eV_(and_Mb)": {"r²SCAN, whole hole": "533.1 (0.79), 536.7 (0.88), 542.6 (0.43), 546.7 (0.40)", "r²SCAN, half a hole": "534.0 (0.75), 536.5 (0.98), 538.0 (0.98), 542.2 (0.54), 545.5 (0.45)", "LAK, whole hole": "532.8 (0.77), 536.6 (0.87), 542.5 (0.42), 546.0 (0.41)"}, "edge_eV": {"r²SCAN, whole hole": 531.35, "r²SCAN, half a hole": 531.25, "LAK, whole hole": 531.22}, "mean_energy_eV": {"r²SCAN, whole hole": 538.49, "r²SCAN, half a hole": 538.67, "LAK, whole hole": 538.42}}, "absorption_with_the_defect": {"cross-section_in_Mb_at_every_0.5_eV_from_528_eV": {"r²SCAN, whole hole": "0.00 0.00 0.00 0.00 0.00 0.00 0.00 0.01 0.04 0.10 0.22 0.40 0.64 0.86 0.81 0.68 0.67 0.75 1.01 1.39 1.60 1.38 1.07 0.84 0.66 0.52 0.47 0.47 0.44 0.41 0.39 0.37 0.37 0.35 0.33 0.30 0.31 0.34 0.35 0.33 0.31", "r²SCAN, half a hole": "0.00 0.00 0.00 0.00 0.00 0.00 0.00 0.02 0.06 0.11 0.17 0.25 0.40 0.55 0.57 0.51 0.49 0.51 0.59 0.85 1.39 1.78 1.79 1.56 1.14 0.80 0.73 0.69 0.63 0.57 0.53 0.52 0.47 0.43 0.39 0.37 0.39 0.40 0.38 0.36 0.37", "LAK, whole hole": "0.00 0.00 0.00 0.00 0.00 0.00 0.00 0.01 0.05 0.11 0.24 0.44 0.69 0.84 0.77 0.66 0.69 0.77 1.02 1.35 1.50 1.30 1.04 0.84 0.67 0.55 0.47 0.46 0.44 0.41 0.40 0.37 0.37 0.35 0.32 0.29 0.28 0.32 0.35 0.33 0.30"}, "peaks_in_eV_(and_Mb)": {"r²SCAN, whole hole": "534.6 (0.87), 538.0 (1.60)", "r²SCAN, half a hole": "534.8 (0.58), 538.7 (1.82)", "LAK, whole hole": "534.5 (0.84), 537.9 (1.50)"}, "edge_eV": {"r²SCAN, whole hole": 533.11, "r²SCAN, half a hole": 533.5, "LAK, whole hole": 533.04}, "mean_energy_eV": {"r²SCAN, whole hole": 539.1, "r²SCAN, half a hole": 539.87, "LAK, whole hole": 539.06}}, "change_from_the_perfect_film_eV": {"edge": {"r²SCAN, whole hole": 1.76, "r²SCAN, half a hole": 2.25, "LAK, whole hole": 1.82}, "mean energy": {"r²SCAN, whole hole": 0.61, "r²SCAN, half a hole": 1.2, "LAK, whole hole": 0.64}}, "run_times": ["r²SCAN ground state, with core levels and field gradients, in VASP, 2 runs (154 to 155 atoms): 480 to 485 s each on 16 vCPUs (Intel Xeon).", "r²SCAN single point with a core hole, and its absorption at that density, in VASP, 2 runs (154 to 155 atoms): 1,763 to 1,861 s each on 16 vCPUs (AMD EPYC).", "r²SCAN single point with half a core hole, and its absorption at that density, in VASP, 2 runs (154 to 155 atoms): 1,333 to 1,919 s each on 16 vCPUs (AMD EPYC).", "LAK single point with a core hole, and its absorption at that density, in VASP, 2 runs (154 to 155 atoms): 1,625 to 1,919 s each on 16 vCPUs (AMD EPYC, Intel Xeon).", "LAK ground state, with core levels and field gradients, in VASP, 2 runs (154 to 155 atoms): 576 to 643 s each on 16 vCPUs (AMD EPYC, Intel Xeon)."]}